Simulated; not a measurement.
{"series": "Core levels of the products of the adsorption of Ru(C6H6)(chd) on Ru(0001)", "what_changes": "how the surface is ended", "about": "These values are gathered from the members' own records, and the series may have further members that aren't given here. A pair of members is compared in the methods that have both. The methods disagree on it if two put it in opposite orders, each by more than any stated margin, and it's otherwise too close to tell if one is within that margin. Signs are counted likewise. A percentage is null where the mean size is within the margin. Agreement between methods doesn't show that they're right.", "quantities": [{"quantity": "Ru 3d5/2 binding energy from the Fermi level, in eV", "methods_and_checks": ["Plane-wave PAW DFT in VASP 6.6.1, as the difference of total energies with and without a core hole, corrected on a surface for the hole's periodic images. Each functional takes the same structure, which r²SCAN+rVV10 in our DFT code relaxed, mostly from a learned potential's proposal. Each element's binding energies are tied to one measured line, so the functionals' agreement on their size shows little, and it's their changes between members that test them. The runs have a frozen core, and on our test molecules r²SCAN's 2p shifts of Al, Si, P and S were on average 6 to 7% larger than all-electron PySCF's, by up to 0.6 eV, and some metals' were off by as large a share or more. A small shift whose initial- and final-state parts nearly cancel can be off by a larger one. A member with unlike atoms of an element gives the sort that its note names. Unless the quantity names an element, that atom can be of another element from one member to the next, as the one that binds comes first. Outside metals each face has its own zero, its vacuum level, so a change of binding energy between faces includes that of their potentials, and spectra wouldn't show it as it stands. Members can differ in their site and coverage, and their own records have the known errors."], "members": [{"member": "bare Ru(0001)", "note": "3d5/2 of Ru in C12H13Ru, bonded to 8 C, and to 3 Ru of the surface; its own record has a doubt; its sort is unchecked against measurements", "r²SCAN": 280.08, "RPBE": 280.09, "PBEsol": 280.05}, {"member": "Ru(0001), with a quarter layer of O in hcp hollows (2×2)", "note": "3d5/2 of Ru in C6H8Ru, bonded to 4 C, and to O and 3 Ru of the surface; its sort is unchecked against measurements", "r²SCAN": 279.64, "RPBE": 279.65, "PBEsol": 279.64}], "agreement": {"margin": 0.1, "all methods": {"on_each_member's_sign": {"agree": 2, "disagree": 0}, "on_each_pair's_order": {"agree": 1, "disagree": 0}}, "RPBE against r²SCAN": {"on_each_member's_sign": {"agree": 2, "disagree": 0}, "on_each_pair's_order": {"agree": 1, "disagree": 0}, "mean_difference": 0.01, "mean_absolute_difference_as_percent_of_the_mean_size": 0.0, "mean_absolute_difference_in_changes_between_members_as_percent_of_their_mean_size": 0.0}, "PBEsol against r²SCAN": {"on_each_member's_sign": {"agree": 2, "disagree": 0}, "on_each_pair's_order": {"agree": 1, "disagree": 0}, "mean_difference": -0.015, "mean_absolute_difference_as_percent_of_the_mean_size": 0.0, "mean_absolute_difference_in_changes_between_members_as_percent_of_their_mean_size": 6.8}}}, {"quantity": "shift from free Ru(C6H6)(chd)'s Ru bonded to 10 C, in eV", "methods_and_checks": ["Plane-wave PAW DFT in VASP 6.6.1, as the difference of total energies with and without a core hole, corrected on a surface for the hole's periodic images. Each functional takes the same structure, which r²SCAN+rVV10 in our DFT code relaxed, mostly from a learned potential's proposal. Each element's binding energies are tied to one measured line, so the functionals' agreement on their size shows little, and it's their changes between members that test them. The runs have a frozen core, and on our test molecules r²SCAN's 2p shifts of Al, Si, P and S were on average 6 to 7% larger than all-electron PySCF's, by up to 0.6 eV, and some metals' were off by as large a share or more. A small shift whose initial- and final-state parts nearly cancel can be off by a larger one. A member with unlike atoms of an element gives the sort that its note names. Unless the quantity names an element, that atom can be of another element from one member to the next, as the one that binds comes first. Outside metals each face has its own zero, its vacuum level, so a change of binding energy between faces includes that of their potentials, and spectra wouldn't show it as it stands. Members can differ in their site and coverage, and their own records have the known errors."], "members": [{"member": "bare Ru(0001)", "note": "3d5/2 of Ru in C12H13Ru, bonded to 8 C, and to 3 Ru of the surface; counted from free Ru(C6H6)(chd)'s Ru bonded to 10 C; its own record has a doubt; its sort is unchecked against measurements", "r²SCAN": -0.22, "RPBE": -0.33, "PBEsol": -0.11}, {"member": "Ru(0001), with a quarter layer of O in hcp hollows (2×2)", "note": "3d5/2 of Ru in C6H8Ru, bonded to 4 C, and to O and 3 Ru of the surface; counted from free Ru(C6H6)(chd)'s Ru bonded to 10 C; its sort is unchecked against measurements", "r²SCAN": -0.5, "RPBE": -0.62, "PBEsol": -0.4}], "agreement": {"margin": 0.1, "all methods": {"on_each_member's_sign": {"agree": 2, "disagree": 0}, "on_each_pair's_order": {"agree": 1, "disagree": 0}}, "RPBE against r²SCAN": {"on_each_member's_sign": {"agree": 2, "disagree": 0}, "on_each_pair's_order": {"agree": 1, "disagree": 0}, "mean_difference": -0.115, "mean_absolute_difference_as_percent_of_the_mean_size": 31.9, "mean_absolute_difference_in_changes_between_members_as_percent_of_their_mean_size": 3.6}, "PBEsol against r²SCAN": {"on_each_member's_sign": {"agree": 2, "disagree": 0}, "on_each_pair's_order": {"agree": 1, "disagree": 0}, "mean_difference": 0.105, "mean_absolute_difference_as_percent_of_the_mean_size": 29.2, "mean_absolute_difference_in_changes_between_members_as_percent_of_their_mean_size": 3.6}}}, {"quantity": "C 1s binding energy from the Fermi level, in eV", "methods_and_checks": ["Plane-wave PAW DFT in VASP 6.6.1, as the difference of total energies with and without a core hole, corrected on a surface for the hole's periodic images. Each functional takes the same structure, which r²SCAN+rVV10 in our DFT code relaxed, mostly from a learned potential's proposal. Each element's binding energies are tied to one measured line, so the functionals' agreement on their size shows little, and it's their changes between members that test them. The runs have a frozen core, and on our test molecules r²SCAN's 2p shifts of Al, Si, P and S were on average 6 to 7% larger than all-electron PySCF's, by up to 0.6 eV, and some metals' were off by as large a share or more. A small shift whose initial- and final-state parts nearly cancel can be off by a larger one. A member with unlike atoms of an element gives the sort that its note names. Unless the quantity names an element, that atom can be of another element from one member to the next, as the one that binds comes first. Outside metals each face has its own zero, its vacuum level, so a change of binding energy between faces includes that of their potentials, and spectra wouldn't show it as it stands. Members can differ in their site and coverage, and their own records have the known errors."], "members": [{"member": "bare Ru(0001)", "note": "1s of C in C12H13Ru, bonded to H and 2 C, and to 2 Ru of the surface; its own record has a doubt; its sort is unchecked against measurements", "r²SCAN": 284.69, "RPBE": 284.7, "PBEsol": 284.82}, {"member": "Ru(0001), with a quarter layer of O in hcp hollows (2×2)", "note": "1s of C in C6H8Ru, bonded to H, 2 C and Ru; its sort is unchecked against measurements", "r²SCAN": 283.98, "RPBE": 284.03, "PBEsol": 284.11}], "agreement": {"margin": 0.1, "all methods": {"on_each_member's_sign": {"agree": 2, "disagree": 0}, "on_each_pair's_order": {"agree": 1, "disagree": 0}}, "RPBE against r²SCAN": {"on_each_member's_sign": {"agree": 2, "disagree": 0}, "on_each_pair's_order": {"agree": 1, "disagree": 0}, "mean_difference": 0.03, "mean_absolute_difference_as_percent_of_the_mean_size": 0.0, "mean_absolute_difference_in_changes_between_members_as_percent_of_their_mean_size": 5.6}, "PBEsol against r²SCAN": {"on_each_member's_sign": {"agree": 2, "disagree": 0}, "on_each_pair's_order": {"agree": 1, "disagree": 0}, "mean_difference": 0.13, "mean_absolute_difference_as_percent_of_the_mean_size": 0.0, "mean_absolute_difference_in_changes_between_members_as_percent_of_their_mean_size": 0.0}}}, {"quantity": "shift from free Ru(C6H6)(chd)'s C bonded to H, 2 C and Ru, in eV", "methods_and_checks": ["Plane-wave PAW DFT in VASP 6.6.1, as the difference of total energies with and without a core hole, corrected on a surface for the hole's periodic images. Each functional takes the same structure, which r²SCAN+rVV10 in our DFT code relaxed, mostly from a learned potential's proposal. Each element's binding energies are tied to one measured line, so the functionals' agreement on their size shows little, and it's their changes between members that test them. The runs have a frozen core, and on our test molecules r²SCAN's 2p shifts of Al, Si, P and S were on average 6 to 7% larger than all-electron PySCF's, by up to 0.6 eV, and some metals' were off by as large a share or more. A small shift whose initial- and final-state parts nearly cancel can be off by a larger one. A member with unlike atoms of an element gives the sort that its note names. Unless the quantity names an element, that atom can be of another element from one member to the next, as the one that binds comes first. Outside metals each face has its own zero, its vacuum level, so a change of binding energy between faces includes that of their potentials, and spectra wouldn't show it as it stands. Members can differ in their site and coverage, and their own records have the known errors."], "members": [{"member": "bare Ru(0001)", "note": "1s of C in C12H13Ru, bonded to H and 2 C, and to 2 Ru of the surface; counted from free Ru(C6H6)(chd)'s C bonded to H, 2 C and Ru (the mean of 6 such atoms, at 290.33 eV in r²SCAN, which lie from 290.23 to 290.40); its own record has a doubt; its sort is unchecked against measurements", "r²SCAN": -0.6, "RPBE": -0.65, "PBEsol": -0.42}, {"member": "Ru(0001), with a quarter layer of O in hcp hollows (2×2)", "note": "1s of C in C6H8Ru, bonded to H, 2 C and Ru; counted from free Ru(C6H6)(chd)'s C bonded to H, 2 C and Ru (the mean of 2 such atoms, at 289.13 eV in r²SCAN); its sort is unchecked against measurements. Of its like atoms that share a line, only the one with the hole gives the shift. They differ in the gas, so a step to another member can include a change of atom.", "r²SCAN": 0.06, "RPBE": -0.08, "PBEsol": 0.06}], "agreement": {"margin": 0.1, "all methods": {"on_each_member's_sign": {"agree": 1, "disagree": 0, "too_close_to_tell": 1}, "on_each_pair's_order": {"agree": 1, "disagree": 0}}, "RPBE against r²SCAN": {"on_each_member's_sign": {"agree": 1, "disagree": 0, "too_close_to_tell": 1}, "on_each_pair's_order": {"agree": 1, "disagree": 0}, "mean_difference": -0.095, "mean_absolute_difference_as_percent_of_the_mean_size": 28.8, "mean_absolute_difference_in_changes_between_members_as_percent_of_their_mean_size": 13.6}, "PBEsol against r²SCAN": {"on_each_member's_sign": {"agree": 1, "disagree": 0, "too_close_to_tell": 1}, "on_each_pair's_order": {"agree": 1, "disagree": 0}, "mean_difference": 0.09, "mean_absolute_difference_as_percent_of_the_mean_size": 27.3, "mean_absolute_difference_in_changes_between_members_as_percent_of_their_mean_size": 27.3}}}, {"quantity": "shift from free Ru(C6H6)(chd)'s C bonded to 2 H and 2 C, in eV", "methods_and_checks": ["Plane-wave PAW DFT in VASP 6.6.1, as the difference of total energies with and without a core hole, corrected on a surface for the hole's periodic images. Each functional takes the same structure, which r²SCAN+rVV10 in our DFT code relaxed, mostly from a learned potential's proposal. Each element's binding energies are tied to one measured line, so the functionals' agreement on their size shows little, and it's their changes between members that test them. The runs have a frozen core, and on our test molecules r²SCAN's 2p shifts of Al, Si, P and S were on average 6 to 7% larger than all-electron PySCF's, by up to 0.6 eV, and some metals' were off by as large a share or more. A small shift whose initial- and final-state parts nearly cancel can be off by a larger one. A member with unlike atoms of an element gives the sort that its note names. Unless the quantity names an element, that atom can be of another element from one member to the next, as the one that binds comes first. Outside metals each face has its own zero, its vacuum level, so a change of binding energy between faces includes that of their potentials, and spectra wouldn't show it as it stands. Members can differ in their site and coverage, and their own records have the known errors."], "members": [{"member": "bare Ru(0001)", "note": "1s of C in C12H13Ru, bonded to 2 H and 2 C; counted from free Ru(C6H6)(chd)'s C bonded to 2 H and 2 C; its own record has a doubt; its sort is unchecked against measurements. With a hole in every cell the work function is under 2 eV, so the species probably draws too many electrons.", "r²SCAN": 0.32, "RPBE": 0.19, "PBEsol": 0.36}, {"member": "Ru(0001), with a quarter layer of O in hcp hollows (2×2)", "note": "1s of C in C6H8Ru, bonded to 2 H and 2 C; counted from free Ru(C6H6)(chd)'s C bonded to 2 H and 2 C; its sort is unchecked against measurements", "r²SCAN": 0.35, "RPBE": 0.22, "PBEsol": 0.35}], "agreement": {"margin": 0.1, "all methods": {"on_each_member's_sign": {"agree": 2, "disagree": 0}, "on_each_pair's_order": {"agree": 0, "disagree": 0, "too_close_to_tell": 1}}, "RPBE against r²SCAN": {"on_each_member's_sign": {"agree": 2, "disagree": 0}, "on_each_pair's_order": {"agree": 0, "disagree": 0, "too_close_to_tell": 1}, "mean_difference": -0.13, "mean_absolute_difference_as_percent_of_the_mean_size": 38.8, "mean_absolute_difference_in_changes_between_members_as_percent_of_their_mean_size": null}, "PBEsol against r²SCAN": {"on_each_member's_sign": {"agree": 2, "disagree": 0}, "on_each_pair's_order": {"agree": 0, "disagree": 0, "too_close_to_tell": 1}, "mean_difference": 0.02, "mean_absolute_difference_as_percent_of_the_mean_size": 6.0, "mean_absolute_difference_in_changes_between_members_as_percent_of_their_mean_size": null}}}, {"quantity": "shift from the substrate's own line, of a surface atom that the species has changed, in eV", "methods_and_checks": ["Plane-wave PAW DFT in VASP 6.6.1, as the difference of total energies with and without a core hole, corrected on a surface for the hole's periodic images. Each functional takes the same structure, which r²SCAN+rVV10 in our DFT code relaxed, mostly from a learned potential's proposal. Each element's binding energies are tied to one measured line, so the functionals' agreement on their size shows little, and it's their changes between members that test them. The runs have a frozen core, and on our test molecules r²SCAN's 2p shifts of Al, Si, P and S were on average 6 to 7% larger than all-electron PySCF's, by up to 0.6 eV, and some metals' were off by as large a share or more. A small shift whose initial- and final-state parts nearly cancel can be off by a larger one. A member with unlike atoms of an element gives the sort that its note names. Unless the quantity names an element, that atom can be of another element from one member to the next, as the one that binds comes first. Outside metals each face has its own zero, its vacuum level, so a change of binding energy between faces includes that of their potentials, and spectra wouldn't show it as it stands. Members can differ in their site and coverage, and their own records have the known errors."], "members": [{"member": "bare Ru(0001)", "note": "3d5/2 of surface Ru bonded to H and 9 Ru, and to C of the species; its own record has a doubt; its sort is unchecked against measurements", "r²SCAN": -0.24, "RPBE": -0.23, "PBEsol": -0.21}, {"member": "Ru(0001), with a quarter layer of O in hcp hollows (2×2)", "note": "3d5/2 of surface Ru bonded to 9 Ru, and to Ru of the species; its sort is unchecked against measurements", "r²SCAN": -0.3, "RPBE": -0.28, "PBEsol": -0.26}], "agreement": {"margin": 0.1, "all methods": {"on_each_member's_sign": {"agree": 2, "disagree": 0}, "on_each_pair's_order": {"agree": 0, "disagree": 0, "too_close_to_tell": 1}}, "RPBE against r²SCAN": {"on_each_member's_sign": {"agree": 2, "disagree": 0}, "on_each_pair's_order": {"agree": 0, "disagree": 0, "too_close_to_tell": 1}, "mean_difference": 0.015, "mean_absolute_difference_as_percent_of_the_mean_size": 5.6, "mean_absolute_difference_in_changes_between_members_as_percent_of_their_mean_size": null}, "PBEsol against r²SCAN": {"on_each_member's_sign": {"agree": 2, "disagree": 0}, "on_each_pair's_order": {"agree": 0, "disagree": 0, "too_close_to_tell": 1}, "mean_difference": 0.035, "mean_absolute_difference_as_percent_of_the_mean_size": 13.0, "mean_absolute_difference_in_changes_between_members_as_percent_of_their_mean_size": null}}}]}